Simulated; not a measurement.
{"formula": "ZnGaAlSe4", "space_group": "I-4", "property": "band gap", "method": {"name": "HSE06, without phonons or spin–orbit coupling, but for the values that name the coupling", "program": "dft", "known_error": "In our tests on 150 semiconductors to which it gave 1 to 4 eV, HSE06 missed the measured gap by 0.3 eV on average, and was up to about 1 eV too narrow in ionic ones."}, "notes": ["The change that spin–orbit coupling makes to the gap is from HSE06 made self-consistent with it.", "In our tests on 16 gaps under 4 eV, HSE06 with the coupling was 0.2 eV narrower than measured on average, and it can be 1 eV narrower in an ionic crystal."], "caution": "The crystal's structure or ground state is in some doubt; see the notes after the results.", "values": {"band_gap_eV": 2.52, "gap_type": "direct", "valence_top_at": "Γ", "conduction_bottom_at": "Γ", "least_direct_gap_eV": 2.52, "band_gap_with_spin_orbit_eV": 2.39, "least_direct_gap_with_spin_orbit_eV": 2.39}, "structure": {"cell": {"a": 5.456, "c": 11.304}, "sites": [["Zn", "2a", 0, 0, 0], ["Ga", "2c", 0, 0.5, 0.25], ["Al", "2d", 0, 0.5, 0.75], ["Se", "8g", 0.2343, 0.2373, 0.6211]], "relaxed_in": "r²SCAN", "starting_structure": "a calculated one from the Alexandria database"}, "ground_state": {"method": "r²SCAN", "program": "dft", "energy_above_hull_meV_per_atom": 10, "band_gap_eV": 2.06, "magnetic_order": "none"}, "notes_on_the_results": {"notes": ["The remaining notes are on the crystal's structure and ground state.", "Another structure of this formula, one from OQMD in space group I-4 too but with its atoms arranged differently, lies 9 meV per atom below the crystal."]}, "run_times": {"this_property": ["HSE06 single point with band energies (7 atoms, 75 k-points, bands at 4 k-points): 17 s on 16 vCPUs (AMD EPYC).", "r²SCAN+SOC single point with band energies (7 atoms, 32 k-points, with a search for the band edges over many further k-points): 11 s on 16 vCPUs (AMD EPYC).", "HSE06+SOC single point (7 atoms, 75 k-points): 89 s on 16 vCPUs (AMD EPYC).", "Together these used 31 vCPU-minutes."]}}